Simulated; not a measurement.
{"formula": "Sr(BF4)3", "space_group": "P6_3/m", "property": "magnetic ground state among collinear orders", "method": {"name": "r²SCAN", "program": "dft", "known_error": "On oxides and halides that come out as metals without a U in our tests, it told rightly whether a magnet has a net moment or is an antiferromagnet in 25 of 44, and gave moments to 32 of 38 that have no magnetic order. Its competing phases and elements may have used one too. Put on one zero, their energies agreed within 0.13 meV per atom in nine of ten, but about one magnetic run in fifty ended in another state."}, "notes": ["The moments are spins alone, and a site's is that within a sphere whose radius is about 0.4 of its atom's shortest bond.", "A label such as F2 counts that element's sites, in the structure's order.", "Without a U, r²SCAN can turn an insulating oxide or halide with moments into a metal.", "r²SCAN can give a metal moments that are too large, or that the real one lacks, and can choose the wrong order."], "caution": "Some of these results are doubtful; see the notes after them.", "structure": {"cell": {"a": 9.129, "c": 6.111}, "sites": [["Sr", "2c", "1/3", "2/3", 0.25], ["B", "6h", 0.3926, 0.099, 0.25], ["F", "6h", 0.021, 0.4657, 0.25], ["F", "6h", 0.2182, 0.023, 0.25], ["F", "12i", 0.2016, 0.7457, 0.5629]], "relaxed_in": "r²SCAN", "starting_structure": "a calculated one from the Alexandria database"}, "values": {"magnetic_order": "ferromagnetic", "kind_of_order_is_decided_in_this_method": false, "net_moment_μB_per_formula_unit": 1.0, "magnetisation_T": 0.053, "site_moments_μB": {"F2": 0.14, "F3": 0.06}, "spin_polarisation_at_fermi_level_percent": -100, "whole_band_gap_of_the_insulating_spin_eV": 9.79, "list_of_orders": [{"order": "parallel spins", "energy_meV_per_magnetic_atom": 0}, {"order": "weak moments", "energy_meV_per_magnetic_atom": 7.6}, {"order": "no moments", "energy_meV_per_magnetic_atom": 44}]}, "ground_state": {"method": "r²SCAN", "program": "dft", "energy_above_hull_meV_per_atom": 53}, "notes_on_the_results": {"notes": ["By their coarse meshes of k-points, the list's energies can be several meV off.", "The polarisation is averaged over about 0.1 eV, and is negative since it favours the minority spin.", "The magnetic order is undecided, since a rougher run with opposed spins, which are slight within the atomic spheres, ended near or below parallel spins and wasn't followed up. The values are for the lowest of the other states.", "No state is clearly lower than this one, of those found from eight collinear starts. The list's distances and energies, per magnetic atom, are from rougher runs with fewer k-points, on the structure relaxed from parallel spins. With the two compared states relaxed and with the full k-points, the best other state lies 39 meV per magnetic atom higher. One rougher run, whose opposed spins are slight within the atomic spheres, ended 0.6 meV per magnetic atom above parallel spins, and isn't counted among the other states. So their lead may be smaller. The atoms that count as magnetic here are 1/4 of the F.", "The ground state's Fermi level lies less than 0.1 eV below a gap of about 9.5 eV, with 2 holes between them for every 32 atoms. It is a half-metal, with its gap in the majority spin."]}}